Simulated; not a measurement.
{"formula": "CoNb2S6", "space_group": "P-1", "property": "Bader charges", "method": {"name": "r²SCAN+rVV10, with Bader's analysis of the density", "program": "our DFT code", "known_error": "In our tests on over 100 crystals, our DFT code's and VASP's mean charges of an element differed by 0.01 e in the median, and by about 0.3 e at most, in perchlorates, where our DFT code's match a calculation with all the electrons."}, "notes": ["Sites are numbered by element in the order of the structure's list, and are given only where an element's atoms differ by 0.05 e or more.", "A Bader charge is not an oxidation state: in a salt it's usually smaller, and in an alloy it also counts how the atoms share the space.", "Our own script averages the atoms' charges, and gives any maximum of the density on a bond between two like atoms of a non-metal or metalloid to those atoms.", "Electrons between the atoms, as in an electride, count as an atom's unless the density has a maximum there.", "The remaining notes are on the crystal's structure and ground state.", "r²SCAN+rVV10 can give a metal moments that are too large, or that the real one lacks, and can choose the wrong order."], "caution": "The crystal's structure or ground state is in some doubt; see the notes after the results.", "values": {"mean_charges_e": {"Co": 0.63, "Nb": 1.93, "S": -0.75}, "charges_of_unlike_sites_e": {"S1": -0.73, "S2": -0.73, "S3": -0.8, "S4": -0.8, "S5": -0.72, "S6": -0.73}, "mean_basin_volumes_Å3": {"Co": 12.0, "Nb": 11.7, "S": 22.6}}, "structure": {"cell": {"a": 6.145, "b": 6.546, "c": 9.079, "alpha": 101.74, "beta": 95.41, "gamma": 104.41}, "sites": [["Co", "2i", 0.0012, 0.2681, 0.4995], ["Nb", "2i", 0.0802, 0.4533, 0.2092], ["Nb", "2i", 0.0807, 0.9541, 0.2096], ["S", "2i", 0.2103, 0.3484, 0.7247], ["S", "2i", 0.21, 0.8474, 0.7279], ["S", "2i", 0.2218, 0.6878, 0.037], ["S", "2i", 0.2242, 0.1876, 0.0363], ["S", "2i", 0.2967, 0.8013, 0.3854], ["S", "2i", 0.3008, 0.3029, 0.382]], "relaxed_in": "r²SCAN+rVV10", "starting_structure": "a calculated one from the Open Quantum Materials Database"}, "ground_state": {"method": "r²SCAN+rVV10", "program": "our DFT code", "energy_above_hull_meV_per_atom": 76, "magnetic_order": "antiferromagnetic", "kind_of_order_is_decided_in_this_method": false}, "notes_on_the_results": {"notes": ["The remaining notes are on the crystal's structure and ground state.", "The crystal's relaxation began in space group C2/m with 9 atoms in the primitive cell, and didn't keep that symmetry.", "The magnetic order is undecided, since the lowest states are too close to rank with confidence.", "Against the structure on which the magnetic orders were first compared, the lowest one's relaxation strains the crystal by up to 1.5% and shifts atoms by up to 0.12 Å.", "The ground state's bands, in r²SCAN+rVV10, touch or overlap only slightly, and that functional can close a real gap."]}, "run_times": {"this_property": ["Our DFT code, r²SCAN+rVV10 single point with Bader charges (36 atoms, 200 k-points, spin-polarised): 7.6 min on 16 vCPUs (AMD EPYC)."]}}